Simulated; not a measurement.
{"formula": "NaLi2PuCl8", "space_group": "P-1", "property": "relaxed structure and formation energy", "method": {"name": "r²SCAN+U (U = 1 eV on Pu)", "program": "dft", "known_error": "On 18 oxides and halides of Np and Pu in our tests, each left out of the fit of its elements' energies, it missed measured formation enthalpies by 0.04 eV per atom on average, but, partly against estimated enthalpies, it put some halides 0.05 to 0.27 too low."}, "notes": ["The values with spin–orbit coupling rest on a further run, with no atom moved and the spins started along c. All the others leave it out.", "The hull is built from a list of measured and predicted phases of these elements, in the same method. Most of those were relaxed by a learned potential and then loosely by DFT, which in a few left the potential's cell as it was.", "The energies of the metals with a U, and of O₂, F₂ and Cl₂, each have a shift that is fitted to measured formation enthalpies.", "The density takes Pu's mass number as 244.", "A label such as Cl1 counts that element's sites, in the structure's order.", "The formation energy is relative to bcc Na, bcc Li, Pu's fitted energy and Cl₂'s fitted energy.", "Our list of phases has no other structure of this formula, so none was compared.", "The moments on plutonium are the spins alone, without the orbital moment, which opposes the spin and is usually as large or larger. The real moments on plutonium, and their order, may be quite different, or they may vanish.", "Plutonium has no stable isotope, so this crystal is radioactive.", "The formation energy isn't corrected for spin–orbit coupling.", "In our tests on NpO₂ and PuO₂, the gap in r²SCAN+U was 0.9 to 1.4 eV too narrow (against the measured gaps in McCleskey et al., J. Appl. Phys. 113, 013515, 2013).", "r²SCAN+U can choose the wrong magnetic order, or give one to a crystal that really has none."], "caution": "Some of these results are doubtful; see the notes after them.", "structure": {"cell": {"a": 6.374, "b": 6.565, "c": 8.261, "alpha": 72.97, "beta": 90.15, "gamma": 78.41}, "sites": [["Na", "1a", 0, 0, 0], ["Li", "2i", 0.4598, 0.3602, 0.1632], ["Pu", "1b", 0, 0, 0.5], ["Cl", "2i", 0.1309, 0.218, 0.6652], ["Cl", "2i", 0.1112, 0.242, 0.223], ["Cl", "2i", 0.3644, 0.7475, 0.5485], ["Cl", "2i", 0.3857, 0.7333, 0.0619]], "relaxed_in": "r²SCAN+U (U = 1 eV on Pu)", "before_relaxation": {"source": "a calculated one from the Alexandria database", "space_group": "P-1", "cell": {"a": 6.349, "b": 7.13, "c": 8.585, "alpha": 71.65, "beta": 88.49, "gamma": 78.48}, "sites": [["Na", "1a", 0, 0, 0], ["Li", "2i", 0.4764, 0.3655, 0.1652], ["Pu", "1b", 0, 0, 0.5], ["Cl", "2i", 0.1696, 0.1767, 0.6562], ["Cl", "2i", 0.1737, 0.1751, 0.2349], ["Cl", "2i", 0.3231, 0.7105, 0.5716], ["Cl", "2i", 0.3539, 0.7103, 0.0556]]}}, "values": {"formation_energy_eV_per_atom": -1.793, "energy_above_hull_meV_per_atom": 100, "band_gap_eV": 0.57, "gap_is_direct": true, "least_direct_gap_eV": 0.57, "density_g_per_cm3": 2.9, "volume_Å3_per_atom": 26.92, "magnetic_order": "ferromagnetic", "kind_of_order_is_decided_in_this_method": false, "net_moment_μB_per_formula_unit": 3.0, "band_gap_with_spin_orbit_eV": 0.54, "dimensions_of_bonding": 3, "is_polar": false, "nearest_neighbours_Å": {"Li–Cl": 2.29, "Pu–Cl": 2.5, "Na–Cl": 2.67}, "neighbours": {"Na": "6 Cl (2 at 2.67 and 4 at 2.93 Å) [NaCl₆ octahedron, angles 75 to 105°]", "Li": "4 Cl (2 at 2.29, 1 at 2.47 and 1 at 2.50 Å) [LiCl₄ tetrahedron, angles 102 to 125°]", "Pu": "6 Cl (2 at 2.50, 2 at 2.52 and 2 at 2.57 Å) [PuCl₆ octahedron]", "Cl1": "1 Pu at 2.50 Å and 1 Na at 2.93 Å", "Cl2": "1 Li at 2.50 Å, 1 Pu at 2.57 Å and 1 Na at 2.93 Å", "Cl3": "1 Li at 2.47 Å and 1 Pu at 2.52 Å", "Cl4": "2 Li at 2.29 Å (78° apart) and 1 Na at 2.67 Å"}, "shortest_distances_of_other_pairs_Å": {"Li–Li": 2.9}, "lowest_mixture_of_other_formulas": [{"formula": "NaLiPuCl6", "space_group": "P-31c", "share_of_atoms": 0.75, "formation_energy_eV_per_atom": -2.066, "structure_is_from": "Alexandria"}, {"formula": "LiCl", "space_group": "Fm-3m", "share_of_atoms": 0.167, "formation_energy_eV_per_atom": -2.059, "structure_is_from": "the Materials Project"}, {"formula": "Cl2", "share_of_atoms": 0.083}], "energy_above_that_mixture_meV_per_atom": 100}, "notes_on_the_results": {"notes": ["DFT reaches this structure both by itself and after a learned potential has taken the relaxation's first steps. No distortion of lower symmetry was looked for, except any that an order of spins or orbitals brings, so the crystal may be unstable against one.", "Another state ties with parallel spins, which are shown by convention.", "The crystal's relaxation moved far from the starting structure.", "Through its 6 Cl, Na shares edges with 2 Pu, and corners with 6 Li. Through its 4 Cl, Li shares an edge with 1 Li, and corners with 3 Na and 2 Pu. Through its 6 Cl, Pu shares edges with 2 Na, and corners with 4 Li.", "The magnetic order is undecided, since the lowest states are too close to rank with confidence.", "The gap depends on the order: in r²SCAN+U and on the same k-points, another state, with opposed spins and no net moment, has a gap that is 0.05 eV wider.", "Occupations of the f shells' natural orbitals, out of 1 for each spin, with U = 1 eV on Pu: Pu, majority 0.99 × 3, 0.45, 0.41, 0.35, 0.00 and minority 0.18, 0.17, 0.16, 0.06, 0.05 × 2, 0.00. These 5f orbitals are found without spin–orbit coupling, which would mix them, so the real states are combinations of them.", "The electrons with a U may settle in several states, and this is the lowest that a search found in this cell.", "The band gap is direct, at the zone-boundary point k = (0, 0, 0.5). Both edges of the gap belong to the majority spin. The conduction bands are as low at the zone-boundary point k = (0, 0.5, 0), to within 0.01 eV. Here k is in the reciprocal axes of the conventional cell.", "Spin–orbit coupling changes the gap by at most a third, and on average narrows the direct gaps by under a third of the least one, so the bands are taken not to be inverted by it."]}, "run_times": {"relaxation_and_ground_state": ["The learned potential PET-OMat, first guess at the structure, which DFT may not use (12 atoms): 8 s on 4 vCPUs (Intel Xeon).", "r²SCAN+U single point, 28 runs (spin-polarised): from 16 s (12 atoms, 36 k-points) to 3.8 min (12 atoms, 140 k-points) on 16 vCPUs (Intel Xeon), summing to 31 min.", "r²SCAN+U single point, 2 runs (12 atoms, 18 k-points, spin-polarised, light settings): 29 to 46 s each on 4 vCPUs (Intel Xeon).", "r²SCAN+U search for the lowest filling of the orbitals, 3 runs (12 atoms, spin-polarised, light settings): from 47 s (12 k-points) to 8.0 min (8 k-points) on 4 vCPUs (Intel Xeon), summing to 12 min.", "r²SCAN+U relaxation, 7 runs (spin-polarised): from 60 s (12 atoms, 72 k-points, 2 steps) to 23 min (24 atoms, 32 k-points, 17 steps) on 16 vCPUs (Intel Xeon), summing to 43 min.", "r²SCAN+U single point with band energies, 4 runs (12 atoms, spin-polarised): from 23 s (45 k-points, bands at 16 k-points) to 63 s (144 k-points, bands at 45 k-points) on 16 vCPUs (Intel Xeon), summing to 3.1 min.", "r²SCAN+U+SOC single point with band energies, 2 runs (12 atoms, 45 k-points): 3.5 min (bands at 16 k-points) and 9.1 min (with a search for the band edges over many further k-points) on 16 vCPUs (Intel Xeon).", "Together these used 25 vCPU-hours."]}}